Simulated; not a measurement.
{"formula": "Cu3CrF8", "space_group": "C2", "property": "magnetic moments under pressure", "method": {"name": "r²SCAN+U (U = 1 eV on Cr), from cells of slightly less and more volume with the shape and atoms relaxed, at 0 K", "program": "dft", "known_error": "In our tests of r²SCAN on three strongly magnetic metals, the net moment's fall with pressure was within 12% of the measured one in two of them, but three times too small in YFe₂, and in 29 crystals whose d ln m/d ln V was 1 or more, another meta-GGA found no magnetic order in half, and typically differed by a factor of two in the rest."}, "notes": ["The remaining notes are on the crystal's structure and ground state.", "r²SCAN+U can choose the wrong magnetic order, or give one to a crystal that really has none.", "With a U, an order of the d orbitals can distort a crystal far more than it really does."], "caution": "Some of these results are doubtful; see the notes after them.", "structure": {"cell": {"a": 5.27, "b": 9.763, "c": 6.035, "beta": 93.07}, "sites": [["Cu", "2a", 0, 0, 0], ["Cu", "4c", 0.2415, 0.2507, 0.7566], ["Cr", "2b", 0, 0.9875, 0.5], ["F", "2a", 0, 0.1974, 0], ["F", "2a", 0, 0.7995, 0], ["F", "2b", 0, 0.1877, 0.5], ["F", "2b", 0, 0.7913, 0.5], ["F", "4c", 0.2253, 0.003, 0.7585], ["F", "4c", 0.235, 0.4741, 0.6978]], "relaxed_in": "r²SCAN+U (U = 1 eV on Cr)", "starting_structure": "a calculated one from the Alexandria database"}, "values": {"log_moment_slope_with_log_volume": 0.03, "hydrostatic_bulk_modulus_GPa": 53.8}, "ground_state": {"method": "r²SCAN+U", "program": "dft", "energy_above_hull_meV_per_atom": 98, "magnetic_order": "ferrimagnetic"}, "notes_on_the_results": {"notes": ["With 2% less and more volume (steps of 0.02 in ln V), and the shape and atoms relaxed, in the same magnetic order, the pressure changes by +1.13 and −1.02 GPa, which is a bulk modulus of 53.8 GPa. Each 1% of volume changes a by 0.48%, b by 0.38% and c by 0.14%, and the angles too.", "The integral of the spin density's size, which is 0.43 μB per atom, changes by −0.07% when squeezed and by +0.07% when stretched, so d ln m/d ln V is 0.03. The net moment doesn't change.", "In this method a strain lowers the structure's energy, so it is mechanically unstable, and these results are for it with its symmetry kept.", "The remaining notes are on the crystal's structure and ground state.", "The crystal's relaxation began in space group C222 with 12 atoms in the primitive cell, and didn't keep that symmetry.", "The crystal comes out as a metal with its U, which suits insulators: a U favours moments, and an order of charges or orbitals that would open a gap can be missed."]}, "run_times": {"this_property": ["r²SCAN+U relaxation in a fixed cell, 9 runs (24 atoms, 288 k-points, spin-polarised): from 2.4 min (2 steps) to 5.0 min (5 steps) on 16 vCPUs (AMD EPYC), summing to 34 min."]}}